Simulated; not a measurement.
{"material": "amorphous SiO₂/largely crystalline HfO₂ with an oxide layer of 50% Ca and 50% Pr", "family": "dipole layers between amorphous silica and largely crystalline hafnia", "design": {"dopant": "Pr", "codopant": "Ca", "share": 50}, "added_cations_1e14_per_cm2": {"Ca": 3.63, "Pr": 3.63}, "method": "Learned potentials made this structure. NEP89 quenched the two films, and PET-MAD relaxed them, and then, with every mass set to 25 u, melted the middle of the stack at 5000 K, held it at 3200 K for 4.5 ps, cooled it to 1400 K in 9 ps and then to 100 K, and relaxed it. r²SCAN in our DFT code at 500 eV (PAW, Γ point, dipole correction) then relaxed it for up to 12 steps, towards 0.12 eV/Å. Atoms tagged 0 stayed where the potentials put them, and those tagged 2 moved as one body. The undoped stacks' and crystalline oxides' values were calculated beforehand in our DFT code, with the same PAW files. A threshold shift is the vacuum step of a blank, which is the same stack with a layer of HfO₂, less this stack's. The learned potential is poor for open 4f shells, so it melted La in place of Pr, and only the DFT relaxation tells the two apart. There Pr is trivalent, with its 4f electrons held in the core, so their levels are left out of the gap.", "check_against_measurements": "This method missed its check: for six elements, differences between mean shifts were 0.32 V off, where 0.25 was allowed and predicting no change gives 0.44. That supports a large change's direction, and not its size. The other quantities are unchecked. No measured shift was compared for Ca. No measured shift was compared for Pr.", "limits": "There is no silicon channel, gate metal or fixed charge, and the layer was put at the interface by hand. The potentials have no explicit long-range electrostatics. PET-MAD's energies favour large dipoles more than r²SCAN's do, so it probably exaggerates differences between layers. The slab's free faces can set its gap. The melt's height is fixed by an assumed volume for each oxide, which the added thickness mostly repeats.", "note": "This is one small glass. Its step scatters from glass to glass by 0.6 to 1.2 V, depending on the layer, so only the mean of many is a prediction. A state's shares are as our DFT code divides it among the atoms, and another division would give other shares.", "caution": "Some of these results are doubtful; see the notes after them.", "zero_of_the_shifts": "The blank only adds HfO₂ to HfO₂, which should shift nothing, yet its vacuum step lies 0.26 ± 0.05 V from that of the stack with no layer, for an unknown cause. So the zero of these shifts is unsure by about that much, and those from the blank were mostly more negative than the measured ones.", "threshold_shift_of_all_cells_V": {"mean": -0.807, "standard_error": 0.086, "cells": 125, "mean_from_the_stack_with_no_layer": -0.549}, "r2SCAN": {"vacuum_step_hafnia_less_silica_eV": -0.16, "slab_gap_eV": 3.869, "highest_filled_state_shares": {"Si": 0.0, "O": 0.95, "Hf": 0.04, "Ca": 0.01, "Pr": 0.0}, "lowest_empty_state_shares": {"Si": 0.0, "O": 0.47, "Hf": 0.51, "Ca": 0.0, "Pr": 0.02}, "threshold_shift_V": -0.801, "largest_force_left_eV_per_angstrom": 0.103, "dopants": {"Ca": {"effective_coordination_number": 5.06, "oxygen_bond_angstrom": 2.353, "share_of_its_oxygens_on_Si": 0.63, "share_of_its_oxygens_on_Hf": 0.63}, "Pr": {"effective_coordination_number": 5.62, "oxygen_bond_angstrom": 2.433, "share_of_its_oxygens_on_Si": 0.52, "share_of_its_oxygens_on_Hf": 0.57}}, "Si_O_Si_bridges": 39, "oxygens_on_one_Si": 17, "O_O_bonds": 0}, "structure_from_the_learned_potentials": {"cell_angstrom": [10.5, 10.5, 29.0], "elements": "Si O Si O O Si Si O Si O O O O Si O Si O O O O Si O Si O O Si Si Si O O O O Si O O Si O O O Si O O O Si O Si O O O O O O O Si Si O O O O O O O Si Si Si O Si O O Si O O Hf Hf Hf Hf Hf O O O Hf Hf O Hf Hf O O O O O O Hf O O O O O O Hf Hf O Hf O O O O O O Hf O O O Hf O Hf O Hf Hf O O O O O Hf O Hf O O O O O Hf Hf O Hf Hf O O O O O O O O O Ca O Pr Pr O O Ca O O O O O Ca O Pr Pr Ca", "tags": "111100101001000000000101111000010101001010100010101100110001111111110011222122222111221121121212111112121112121222121121221212121221122121112122111111111111111111", "positions_angstrom": [[6.954, 4.736, 9.182], [2.66, 0.967, 13.571], [9.902, 9.079, 13.859], [10.053, 7.424, 13.494], [0.617, 8.298, 5.881], [5.634, 7.336, 8.562], [2.037, 2.159, 14.518], [6.863, 6.361, 9.011], [10.103, 6.462, 14.879], [8.092, 10.269, 7.957], [0.619, 5.64, 6.017], [4.866, 8.048, 9.838], [3.835, 1.949, 5.391], [0.667, 4.243, 6.847], [4.625, 6.351, 7.736], [8.202, 0.136, 6.363], [4.425, 3.103, 7.632], [7.179, 9.641, 5.551], [0.771, 4.534, 8.445], [8.822, 2.155, 8.591], [4.677, 1.736, 8.47], [5.545, 4.271, 9.774], [8.435, 2.931, 7.224], [2.314, 8.713, 9.947], [6.767, 3.032, 12.162], [4.084, 3.791, 10.29], [3.551, 10.088, 13.616], [1.352, 7.004, 6.477], [7.817, 1.752, 6.24], [5.42, 7.312, 5.389], [9.778, 3.491, 6.524], [10.101, 8.32, 9.778], [3.579, 0.453, 6.034], [7.244, 0.3, 12.939], [2.006, 3.444, 6.414], [3.618, 8.346, 10.906], [9.753, 10.49, 5.882], [1.272, 7.04, 8.11], [3.175, 3.322, 14.753], [5.799, 8.831, 5.956], [3.855, 9.55, 12.042], [2.869, 7.014, 5.928], [8.627, 9.12, 14.855], [7.788, 0.97, 9.006], [6.238, 1.427, 8.794], [0.658, 9.84, 6.379], [8.107, 4.53, 10.303], [2.009, 0.063, 5.824], [0.911, 5.959, 10.761], [0.725, 9.852, 7.988], [8.093, 0.424, 10.473], [8.637, 6.101, 15.468], [3.978, 0.544, 7.612], [3.627, 3.347, 6.236], [10.067, 3.583, 13.834], [0.561, 9.776, 14.681], [5.976, 8.555, 7.548], [4.214, 4.76, 5.638], [7.401, 4.099, 7.748], [0.978, 2.86, 13.449], [0.234, 5.048, 14.353], [3.932, 2.203, 9.848], [7.746, 4.213, 11.947], [1.57, 5.504, 9.422], [8.025, 9.989, 11.795], [3.852, 3.853, 11.863], [0.954, 8.612, 9.063], [9.302, 4.008, 12.471], [4.566, 9.791, 5.473], [4.319, 6.324, 6.133], [9.566, 9.701, 12.38], [3.036, 4.869, 9.566], [6.7, 4.373, 22.079], [9.287, 2.62, 23.178], [4.036, 9.622, 23.17], [4.125, 3.568, 19.762], [9.289, 9.62, 23.175], [8.14, 0.874, 23.603], [5.29, 6.121, 21.594], [2.569, 6.122, 21.79], [1.453, 4.373, 22.081], [5.981, 6.088, 19.13], [7.199, 0.794, 16.023], [3.515, 10.134, 19.383], [9.286, 6.119, 23.177], [5.331, 4.376, 23.554], [2.678, 7.306, 17.343], [0.373, 5.721, 18.503], [0.08, 7.875, 23.544], [3.037, 8.924, 14.579], [2.938, 10.156, 17.544], [1.453, 7.874, 22.074], [3.878, 1.586, 19.377], [8.139, 4.373, 23.605], [7.863, 6.058, 18.184], [0.08, 4.368, 23.551], [1.701, 8.098, 19.906], [9.039, 0.319, 19.228], [2.186, 6.376, 18.95], [4.475, 4.655, 15.979], [5.334, 9.843, 18.673], [6.702, 7.868, 22.075], [5.68, 6.057, 17.004], [2.566, 2.625, 21.794], [6.178, 8.061, 14.928], [1.382, 1.763, 15.928], [8.824, 4.21, 20.029], [0.042, 2.615, 21.595], [6.785, 9.992, 14.669], [7.821, 6.119, 21.784], [6.525, 7.79, 20.004], [5.287, 2.631, 21.594], [6.703, 0.873, 22.076], [2.566, 9.624, 21.782], [1.825, 8.818, 16.242], [5.329, 0.874, 23.542], [0.057, 9.544, 19.375], [7.31, 9.549, 19.301], [8.14, 7.866, 23.603], [6.965, 2.749, 18.047], [7.815, 2.625, 21.789], [2.89, 7.877, 23.601], [9.691, 2.512, 17.893], [4.037, 2.624, 23.18], [9.148, 8.127, 19.687], [1.45, 0.873, 22.076], [3.892, 3.51, 17.683], [2.89, 0.871, 23.601], [4.056, 5.685, 19.189], [0.038, 9.624, 21.59], [5.33, 7.873, 23.546], [7.259, 7.261, 16.402], [8.303, 2.368, 19.408], [2.889, 4.376, 23.611], [4.038, 6.124, 23.18], [9.329, 6.043, 19.609], [5.289, 9.619, 21.587], [7.521, 8.86, 17.444], [6.099, 4.311, 19.983], [5.863, 3.456, 15.486], [0.045, 6.118, 21.597], [6.834, 0.944, 20.034], [0.08, 0.868, 23.549], [7.812, 9.62, 21.793], [9.232, 2.82, 14.923], [5.125, 2.481, 13.386], [7.392, 8.51, 11.607], [9.059, 6.917, 11.204], [2.462, 5.319, 13.0], [4.902, 0.234, 14.298], [2.16, 4.21, 19.898], [9.636, 0.735, 16.134], [7.317, 5.702, 12.437], [4.187, 5.77, 14.364], [1.474, 0.56, 19.877], [3.538, 7.018, 11.8], [0.356, 9.638, 17.437], [5.604, 6.999, 13.009], [0.597, 7.226, 15.816], [1.385, 2.387, 18.243], [5.346, 1.426, 17.213], [8.035, 3.872, 16.464]]}, "structure_after_r2SCAN": {"cell_angstrom": [10.5, 10.5, 29.0], "elements": "Si O Si O O Si Si O Si O O O O Si O Si O O O O Si O Si O O Si Si Si O O O O Si O O Si O O O Si O O O Si O Si O O O O O O O Si Si O O O O O O O Si Si Si O Si O O Si O O Hf Hf Hf Hf Hf O O O Hf Hf O Hf Hf O O O O O O Hf O O O O O O Hf Hf O Hf O O O O O O Hf O O O Hf O Hf O Hf Hf O O O O O Hf O Hf O O O O O Hf Hf O Hf Hf O O O O O O O O O Ca O Pr Pr O O Ca O O O O O Ca O Pr Pr Ca", "tags": "111100101001000000000101111000010101001010100010101100110001111111110011222122222111221121121212111112121112121222121121221212121221122121112122111111111111111111", "positions_angstrom": [[6.934, 4.74, 9.154], [2.767, 0.918, 13.398], [9.946, 8.991, 13.678], [9.977, 7.314, 13.353], [0.617, 8.298, 5.881], [5.634, 7.336, 8.562], [2.051, 2.093, 14.288], [6.863, 6.361, 9.011], [10.136, 6.335, 14.722], [8.092, 10.269, 7.957], [0.619, 5.64, 6.017], [4.851, 8.037, 9.81], [3.835, 1.949, 5.391], [0.667, 4.243, 6.847], [4.625, 6.351, 7.736], [8.202, 0.136, 6.363], [4.425, 3.103, 7.632], [7.179, 9.641, 5.551], [0.771, 4.534, 8.445], [8.822, 2.155, 8.591], [4.677, 1.736, 8.47], [5.53, 4.282, 9.738], [8.435, 2.931, 7.224], [2.296, 8.746, 9.93], [6.811, 2.886, 11.958], [4.079, 3.786, 10.26], [3.651, 10.044, 13.549], [1.352, 7.004, 6.477], [7.817, 1.752, 6.24], [5.42, 7.312, 5.389], [9.778, 3.491, 6.524], [10.072, 8.253, 9.714], [3.579, 0.453, 6.034], [7.179, 0.107, 12.878], [2.006, 3.444, 6.414], [3.604, 8.336, 10.869], [9.753, 10.49, 5.882], [1.272, 7.04, 8.11], [3.135, 3.29, 14.561], [5.799, 8.831, 5.956], [3.962, 9.519, 11.977], [2.869, 7.014, 5.928], [8.731, 9.164, 14.723], [7.788, 0.97, 9.006], [6.238, 1.427, 8.794], [0.658, 9.84, 6.379], [8.12, 4.533, 10.224], [2.009, 0.063, 5.824], [0.893, 5.926, 10.765], [0.725, 9.852, 7.988], [8.076, 0.404, 10.456], [8.704, 5.994, 15.375], [3.978, 0.544, 7.612], [3.627, 3.347, 6.236], [10.106, 3.452, 13.6], [0.692, 9.626, 14.404], [5.976, 8.555, 7.548], [4.214, 4.76, 5.638], [7.401, 4.099, 7.748], [1.024, 2.769, 13.175], [0.233, 4.916, 14.15], [3.923, 2.196, 9.838], [7.76, 4.105, 11.838], [1.563, 5.504, 9.42], [7.992, 9.875, 11.704], [3.89, 3.85, 11.831], [0.931, 8.61, 9.061], [9.339, 3.906, 12.258], [4.566, 9.791, 5.473], [4.319, 6.324, 6.133], [9.552, 9.599, 12.221], [3.024, 4.856, 9.545], [6.518, 4.296, 21.79], [9.105, 2.542, 22.888], [3.855, 9.545, 22.881], [3.986, 3.484, 19.524], [9.107, 9.542, 22.886], [7.958, 0.796, 23.314], [5.109, 6.043, 21.305], [2.387, 6.044, 21.5], [1.271, 4.296, 21.792], [5.82, 6.01, 18.898], [7.234, 0.776, 15.933], [3.412, 10.055, 19.13], [9.104, 6.041, 22.887], [5.149, 4.298, 23.264], [2.672, 7.329, 17.244], [0.234, 5.72, 18.201], [-0.102, 7.797, 23.254], [3.16, 8.853, 14.475], [2.83, 10.223, 17.289], [1.271, 7.796, 21.784], [3.753, 1.498, 19.159], [7.957, 4.296, 23.316], [7.706, 5.966, 17.996], [-0.102, 4.291, 23.262], [1.529, 8.007, 19.666], [8.918, 0.204, 18.868], [2.046, 6.287, 18.736], [4.423, 4.556, 15.78], [5.214, 9.804, 18.358], [6.52, 7.79, 21.786], [5.549, 5.978, 16.795], [2.384, 2.547, 21.504], [6.266, 7.906, 14.673], [1.344, 1.679, 15.657], [8.724, 4.13, 19.782], [-0.14, 2.538, 21.306], [6.829, 9.864, 14.671], [7.639, 6.041, 21.494], [6.336, 7.745, 19.716], [5.106, 2.553, 21.305], [6.522, 0.795, 21.786], [2.384, 9.546, 21.493], [1.852, 8.752, 16.045], [5.147, 0.797, 23.253], [-0.086, 9.435, 19.091], [7.19, 9.466, 18.986], [7.958, 7.788, 23.314], [6.873, 2.73, 17.846], [7.634, 2.547, 21.499], [2.708, 7.799, 23.311], [9.63, 2.425, 17.648], [3.855, 2.547, 22.89], [8.977, 8.05, 19.402], [1.269, 0.795, 21.786], [3.764, 3.364, 17.421], [2.708, 0.794, 23.312], [3.906, 5.542, 18.898], [-0.143, 9.546, 21.3], [5.149, 7.796, 23.257], [7.194, 7.066, 16.219], [8.228, 2.284, 19.142], [2.707, 4.298, 23.321], [3.856, 6.046, 22.89], [9.212, 5.957, 19.357], [5.107, 9.541, 21.298], [7.361, 8.767, 17.097], [5.946, 4.232, 19.724], [5.828, 3.381, 15.262], [-0.136, 6.04, 21.307], [6.733, 0.851, 19.743], [-0.102, 0.79, 23.26], [7.631, 9.542, 21.504], [9.255, 2.649, 14.641], [5.183, 2.377, 13.236], [7.385, 8.405, 11.416], [9.027, 6.808, 11.13], [2.425, 5.263, 12.91], [4.947, 0.208, 14.329], [1.991, 4.105, 19.591], [9.618, 0.633, 15.938], [7.31, 5.552, 12.407], [4.161, 5.743, 14.233], [1.33, 0.459, 19.593], [3.461, 6.992, 11.711], [0.292, 9.48, 17.165], [5.577, 6.9, 12.828], [0.777, 7.049, 15.528], [1.393, 2.215, 17.958], [5.253, 1.367, 16.996], [8.021, 3.626, 16.2]]}, "notes_on_the_results": {"known_limit": "Where our DFT code holds a lanthanide's 4f shell in the core, it uses pslibrary's PAW files with an added f projector. That projector was set by agreement with VASP, so a repeat in VASP isn't wholly independent. "}, "run_times": ["melt and quench of 2 cells with the learned potential PET-MAD, 64 runs (162 atoms): 2,072 to 5,404 s each on 4 vCPUs (AMD EPYC, Intel Xeon).", "r²SCAN relaxation in our DFT code, 126 runs (162 atoms): 146 to 1,388 s each on 16 vCPUs (AMD EPYC, Intel Xeon).", "HSE06 single point in our DFT code, 4 runs (162 atoms): 453 to 1,267 s each on 16 vCPUs (AMD EPYC, Intel Xeon)."]}